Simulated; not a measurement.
{"material": "amorphous Ta₅₉Al₂₈Bi₁₃ oxide", "nominal_atomic_percent": {"Al": 9.06, "Bi": 4.21, "O": 67.64, "Ta": 19.09}, "how_its_cells_were_made": "The learned potential PET-MAD-S 1.6 cooled 6 melts of about 99 atoms (starting temperature 4100 to 4500 K) at 90 to 98 K/ps, with its pressure corrected to DFT's, to 45% of their starting temperature, and then to 300 K in a few ps. VASP, in r²SCAN+rVV10 without spin, then relaxed each glass's atoms and volume at 0 K. Springs kept the hot anions from pairing. So fast a quench leaves more disorder than a real glass has, and the composition may really crystallise or unmix.", "cell": "Number 6 of 6. One cell's values scatter about the glass's.", "atoms_in_the_cell": {"Al": 9, "Bi": 4, "O": 67, "Ta": 19}, "structure": {"method": "A learned potential's quench, last relaxed in r²SCAN+rVV10 by our DFT code.", "cubic_cell_side_angstrom": 11.117, "positions_angstrom": {"Al": [[5.69, 2.45, 2.87], [0.86, 5.8, 2.22], [0.05, 2.98, 0.89], [7.28, 10.21, 11.09], [4.71, 10.76, 1.78], [3.24, 3.92, 7.63], [5.09, 8.02, 1.22], [9.47, 3.66, 2.77], [2.46, 1.06, 7.85]], "Bi": [[0.22, 3.18, 5.93], [8.9, 6.32, 6.58], [6.33, 7.35, 9.1], [2.69, 1.66, 3.04]], "O": [[3.65, 4.29, 9.28], [7.06, 2.38, 3.97], [4.39, 9.7, 8.57], [2.2, 5.13, 3.24], [6.83, 1.66, 7.09], [9.24, 9.62, 1.73], [5.63, 2.28, 9.29], [10.73, 8.09, 10.91], [9.57, 3.15, 4.42], [10.51, 6.86, 2.31], [7.65, 7.37, 2.1], [2.18, 7.34, 9.35], [1.22, 6.01, 0.38], [1.93, 7.37, 2.18], [6.52, 0.1, 9.84], [8.67, 6.12, 0.08], [8.32, 4.9, 2.52], [3.34, 0.35, 0.86], [1.93, 10.56, 7.36], [10.7, 10.83, 10.89], [10.53, 10.54, 6.14], [2.63, 5.39, 6.8], [9.28, 10.31, 8.4], [8.07, 2.91, 9.22], [11.09, 4.2, 2.2], [1.55, 9.6, 1.34], [8.47, 7.63, 8.38], [8.75, 8.46, 5.79], [9.57, 5.27, 8.4], [9.76, 2.06, 6.66], [5.92, 9.72, 0.93], [8.21, 8.81, 10.62], [5.89, 1.91, 1.1], [3.62, 4.96, 0.92], [4.13, 3.21, 3.52], [4.77, 0.84, 3.07], [4.6, 5.55, 4.69], [5.24, 7.08, 7.03], [1.16, 1.54, 4.91], [1.69, 3.16, 0.19], [8.14, 0.59, 0.43], [1.76, 9.6, 10.02], [7.25, 3.99, 0.13], [8.17, 0.29, 5.25], [4.15, 0.94, 7.4], [10.41, 0.17, 3.28], [4.88, 3.82, 7.02], [1.15, 5.02, 8.97], [5.84, 4.23, 2.29], [11.1, 8.03, 8.22], [6.86, 5.26, 8.78], [2.05, 2.67, 7.32], [6.05, 6.85, 0.07], [5.21, 6.6, 2.34], [0.63, 1.25, 1.29], [11.01, 6.11, 6.37], [7.63, 3.92, 6.41], [2.35, 10.77, 3.85], [4.14, 9.21, 2.43], [10.27, 3.7, 10.67], [9.55, 2.27, 1.66], [2.07, 1.01, 9.57], [0.73, 8.97, 4.23], [6.77, 10.12, 7.21], [3.39, 7.99, 4.62], [2.41, 7.83, 6.95], [3.62, 8.0, 0.2]], "Ta": [[6.48, 3.58, 7.87], [3.87, 6.69, 5.93], [9.29, 7.73, 1.27], [9.74, 8.76, 9.31], [5.75, 0.32, 8.07], [9.88, 0.29, 1.38], [2.66, 9.16, 8.34], [2.42, 4.68, 10.62], [4.05, 5.06, 2.86], [1.12, 6.44, 7.8], [8.86, 4.59, 9.96], [0.43, 10.81, 4.64], [8.16, 2.22, 5.49], [2.42, 8.86, 3.27], [1.78, 7.96, 0.2], [1.66, 0.13, 0.01], [6.91, 2.09, 10.71], [6.94, 5.6, 1.48], [8.66, 10.1, 6.51]]}}, "density": {"method": "The volume that VASP's r²SCAN+rVV10 gave after the learned potential's quench.", "known_error": "It was 4% from the measured density (root mean square) in 45 oxide glasses and dense films.", "g_per_cm3": 6.76}, "thermal_conductivity": {"method": "Calculated by the harmonic theory of Allen and Feldman, in r²SCAN+rVV10 without spin, by our plane-wave PAW DFT code. That relaxed the cell's atoms again at its volume, to 0.003 eV/Å, and found its force constants by perturbation theory, at 500 eV and Γ. They were interpolated to 4×4×4 wavevectors, with the long-ranged forces of the Born charges. A mode's diffusivity sums its couplings to the others by the heat flux, and we gave that sum's delta function a Gaussian's standard deviation of 1.2 meV, which is four spacings of the lower half of the modes. The modes have Bose–Einstein statistics, and the structure is frozen at every temperature. Anharmonicity, the long free paths of sound waves, any electrons' heat and a film's interfaces are left out.", "known_error": "It usually reads low, and it failed its check on films. For about 55 bulk oxide glasses at room temperature, it gave a median 0.8 of the measured value, and 0.65 to 1.1 for eight in ten. About a quarter of those were measured as diffusivities, which we multiplied by our own heat capacities. For 19 oxide and nitride films the median was 0.8 too, but that range was 0.5 to 1.6, and it predicted the changes between one laboratory's films no better than assuming none. In–Zn and In–Ga–Zn oxides read 0.45 to 0.75, and no oxide of Hf or Zr could be checked. Other temperatures are nearly unchecked, and the cold values can be much lower still, as Si₃N₄'s was at 100 K.", "at_300_k_w_per_m_k": 0.595, "along_x_y_and_z_at_300_k_w_per_m_k": [0.625, 0.654, 0.507], "by_temperature_w_per_m_k": {"100 K": 0.289, "150 K": 0.398, "200 K": 0.481, "250 K": 0.546, "300 K": 0.595, "400 K": 0.661, "500 K": 0.7, "600 K": 0.724}}, "dielectric_response": {"method": "Perturbation theory in r²SCAN+rVV10 by our DFT code, on a shifted 2×2×2 mesh, with the ions' part from the harmonic modes at Γ. One soft mode can dominate that part in a cell.", "known_error": "These weren't themselves checked against measurements. In 356 oxide cells both constants were a median 2% above those of a method in VASP, whose static constant erred by about 25% against measured oxides. That one was 1.6 to 1.8 times too high for five of nine films with much La or Zr, and only 0.4 to 0.6 of the four highest measured constants, those of Nb₂O₅, SrTa₂O₆, LaLuO₃ and a bismuth borate.", "electronic_dielectric_constant": 3.86, "static_dielectric_constant": 13.7, "mean_born_charges_e": {"Al": 3.2, "Bi": 4.08, "O": -2.24, "Ta": 5.53}}, "run_times": ["r²SCAN+rVV10 relaxation, perturbation theory with a field and Allen–Feldman sums in our DFT code (99 atoms): 610 s on 16 vCPUs (AMD EPYC)."]}